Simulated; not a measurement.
{"series": "on α-cristobalite SiO₂(101) with 4.9 single silanols per nm²: first a precursor of Zr binds at O–H and loses NMe₂ as HNMe₂; and in this step O₃ enters a C–H bond of the grafted group's NMe₂", "what_changes": "the rest of the precursor", "about": "These values are gathered from the members' own records, and the series may have further members that aren't given here. A pair of members is compared in the methods that have both. The methods disagree on it if two put it in opposite orders, each by more than any stated margin, and it's otherwise too close to tell if one is within that margin. Signs are counted likewise. A percentage is null where the mean size is within the margin. Agreement between methods doesn't show that they're right.", "quantities": [{"quantity": "the barrier from the lowest earlier minimum on the surface to the saddle, in eV"}, {"quantity": "the largest rise on the whole way from the reactants to the products, any desorption included, in eV"}, {"quantity": "the saddle's energy from the gas, in eV"}, {"quantity": "the adsorption energy, in eV", "methods_and_checks": ["Plane-wave PAW DFT on slabs in the DFT code, with no zero-point terms. A learned potential proposed the structures, r²SCAN+rVV10 converged them, and any other method is a single point on those. This sort of step hasn't been checked against measurements. Where 17 of our saddles' energies from the gas were set against experiments, mostly for small molecules on silicon and metals, r²SCAN+rVV10 was off by 0.38 eV on average (70% of their mean size), and too low in 16. On the same structures the error was 0.30 eV (55%) in rev-vdW-DF2, 0.28 eV (51%) in RPBE. RPBE has no dispersion term, so can put a state that dispersion binds, as it does a large adsorbed molecule, far too high. The methods' agreement is therefore also counted without it. A value “on a cluster” is a hybrid's on the slab, corrected to the named method on a cluster that is cut from it, and so isn't independent of that hybrid's."], "members": [{"member": "Zr(NMe₂)₄", "note": "Its own record lists a doubt. It counts from a metastable form of the surface, which other members may not. In its adsorbed state the surface is already a radical, so the gas has begun to react. The program warned of one of its states in rev-vdW-DF2 and RPBE.", "r²SCAN+rVV10": -2.08, "HSE06-D3(BJ)": -1.65, "rev-vdW-DF2": -1.64, "RPBE": -0.88}, {"member": "ZrCp(NMe₂)₃", "note": "Its own record lists a doubt. In its adsorbed state the surface is already a radical, so the gas has begun to react.", "r²SCAN+rVV10": -1.12, "HSE06-D3(BJ)": -0.82, "rev-vdW-DF2": -0.83, "RPBE": -0.06}], "agreement": {"margin": 0.03, "all methods but RPBE": {"on_each_member's_sign": {"agree": 2, "disagree": 0}, "on_each_pair's_order": {"agree": 1, "disagree": 0}}, "all methods": {"on_each_member's_sign": {"agree": 2, "disagree": 0}, "on_each_pair's_order": {"agree": 1, "disagree": 0}}, "HSE06-D3(BJ) against r²SCAN+rVV10": {"on_each_member's_sign": {"agree": 2, "disagree": 0}, "on_each_pair's_order": {"agree": 1, "disagree": 0}, "mean_difference": 0.365, "mean_absolute_difference_as_percent_of_the_mean_size": 22.8, "mean_absolute_difference_in_changes_between_members_as_percent_of_their_mean_size": 13.5}, "rev-vdW-DF2 against r²SCAN+rVV10": {"on_each_member's_sign": {"agree": 2, "disagree": 0}, "on_each_pair's_order": {"agree": 1, "disagree": 0}, "mean_difference": 0.365, "mean_absolute_difference_as_percent_of_the_mean_size": 22.8, "mean_absolute_difference_in_changes_between_members_as_percent_of_their_mean_size": 15.6}, "RPBE against r²SCAN+rVV10": {"on_each_member's_sign": {"agree": 2, "disagree": 0}, "on_each_pair's_order": {"agree": 1, "disagree": 0}, "mean_difference": 1.13, "mean_absolute_difference_as_percent_of_the_mean_size": 70.6, "mean_absolute_difference_in_changes_between_members_as_percent_of_their_mean_size": 14.6}}}, {"quantity": "the reaction energy, in eV", "methods_and_checks": ["Plane-wave PAW DFT on slabs in the DFT code, with no zero-point terms. A learned potential proposed the structures, r²SCAN+rVV10 converged them, and any other method is a single point on those. This sort of step hasn't been checked against measurements. Where 17 of our saddles' energies from the gas were set against experiments, mostly for small molecules on silicon and metals, r²SCAN+rVV10 was off by 0.38 eV on average (70% of their mean size), and too low in 16. On the same structures the error was 0.30 eV (55%) in rev-vdW-DF2, 0.28 eV (51%) in RPBE. RPBE has no dispersion term, so can put a state that dispersion binds, as it does a large adsorbed molecule, far too high. The methods' agreement is therefore also counted without it. A value “on a cluster” is a hybrid's on the slab, corrected to the named method on a cluster that is cut from it, and so isn't independent of that hybrid's."], "members": [{"member": "Zr(NMe₂)₄", "note": "Its own record lists a doubt. It counts from a metastable form of the surface, which other members may not.", "r²SCAN+rVV10": -2.82, "HSE06-D3(BJ)": -2.79, "rev-vdW-DF2": -2.53, "RPBE": -1.81}, {"member": "ZrCp(NMe₂)₃", "note": "Its own record lists a doubt.", "r²SCAN+rVV10": -2.71, "HSE06-D3(BJ)": -2.69, "rev-vdW-DF2": -2.38, "RPBE": -1.6}], "agreement": {"margin": 0.03, "all methods but RPBE": {"on_each_member's_sign": {"agree": 2, "disagree": 0}, "on_each_pair's_order": {"agree": 1, "disagree": 0}}, "all methods": {"on_each_member's_sign": {"agree": 2, "disagree": 0}, "on_each_pair's_order": {"agree": 1, "disagree": 0}}, "HSE06-D3(BJ) against r²SCAN+rVV10": {"on_each_member's_sign": {"agree": 2, "disagree": 0}, "on_each_pair's_order": {"agree": 1, "disagree": 0}, "mean_difference": 0.025, "mean_absolute_difference_as_percent_of_the_mean_size": 0.9, "mean_absolute_difference_in_changes_between_members_as_percent_of_their_mean_size": 9.1}, "rev-vdW-DF2 against r²SCAN+rVV10": {"on_each_member's_sign": {"agree": 2, "disagree": 0}, "on_each_pair's_order": {"agree": 1, "disagree": 0}, "mean_difference": 0.31, "mean_absolute_difference_as_percent_of_the_mean_size": 11.2, "mean_absolute_difference_in_changes_between_members_as_percent_of_their_mean_size": 36.4}, "RPBE against r²SCAN+rVV10": {"on_each_member's_sign": {"agree": 2, "disagree": 0}, "on_each_pair's_order": {"agree": 1, "disagree": 0}, "mean_difference": 1.06, "mean_absolute_difference_as_percent_of_the_mean_size": 38.3, "mean_absolute_difference_in_changes_between_members_as_percent_of_their_mean_size": 90.9}}}]}